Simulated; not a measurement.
{"formula": "SrCaO2", "space_group": "P4/mmm", "property": "band gap", "method": {"name": "HSE06, without phonons or spin–orbit coupling, but for the values that name the coupling", "program": "dft", "known_error": "In our tests on four oxides of alkali or alkaline-earth metals to which it gave over 4 eV, HSE06 was 1.0 to 1.7 eV narrower than the measured band gap."}, "notes": ["In hindsight, the tests on four oxides probably overstate HSE06's error by about a fifth, since for Li₂O and CaO they set its indirect gap against a measured one that is probably direct. With its direct gaps for those two, HSE06 is about 0.8 to 1.35 eV too narrow."], "caution": "The crystal's structure or ground state is in some doubt; see the notes after the results.", "values": {"band_gap_eV": 4.94, "gap_type": "direct", "valence_top_at": "Γ", "conduction_bottom_at": "Γ", "least_direct_gap_eV": 4.94, "band_gap_with_spin_orbit_eV": 4.91}, "structure": {"cell": {"a": 3.534, "c": 4.993}, "sites": [["Sr", "1a", 0, 0, 0], ["Ca", "1d", 0.5, 0.5, 0.5], ["O", "1b", 0, 0, 0.5], ["O", "1c", 0.5, 0.5, 0]], "relaxed_in": "r²SCAN", "starting_structure": "a calculated one from the Materials Project"}, "ground_state": {"method": "r²SCAN", "program": "dft", "energy_above_hull_meV_per_atom": 54, "band_gap_eV": 3.86, "magnetic_order": "none"}, "notes_on_the_results": {"notes": ["The gap with spin–orbit coupling is HSE06's, less the 0.03 eV that the coupling takes from the gap in r²SCAN on this structure.", "The remaining notes are on the crystal's structure and ground state.", "Another structure of this formula, one from Alexandria in space group R-3m, lies 26 meV per atom below the crystal."]}, "run_times": {"this_property": ["HSE06 single point with band energies (4 atoms, 72 k-points, bands at 2 k-points): 3 s on 16 vCPUs (AMD EPYC).", "r²SCAN+SOC single point with band energies (4 atoms, 150 k-points, with a search for the band edges over many further k-points): 6 s on 4 vCPUs (AMD EPYC).", "Together these used 72 vCPU-seconds.", "Of these, the runs added for a study of the band edges with spin–orbit coupling (methods run: r²SCAN+SOC) used 24 vCPU-seconds.", "A calculation may also rest on runs that weren't added for it."]}}